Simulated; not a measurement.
{"formula": "SrIrPdGaSn", "space_group": "P4/nmm", "property": "orbital make-up of the electronic states", "method": {"name": "r²SCAN, with Löwdin's projections of the states", "program": "our DFT code", "known_error": "In our tests on 61 crystals, our DFT code and VASP agreed within 0.05 eV on a centre and 1 point on a share nine times in ten, but another choice of orbitals often changes a share by 10 to 60% of itself, and typically moves a centre by 0.1 eV, or by 0.3 for an early metal's d and 0.7 for a metal's p."}, "notes": ["Our DFT code projects the states on free atoms' orbitals, made orthogonal by Löwdin's method, and our own script averages over energy, so counts and shares are approximate.", "A shell's centre is the mean energy of the middle 80% of its filled states, over all its element's atoms, and its marks are the means around their 10% and 90% points. Its count includes its share of the bonds, so a formally empty shell has one too.", "Energies are from the Fermi level, and states are counted down to −12 eV, or −17 for Ga 4s, Ga 4p, Sn 5s and Sn 5p. A shell may have gaps between its marks, so its centre is a mean and needn't be a level. Weight in a distant band can pull a mark far out, and the centre too.", "Densities of states are of both spins, and are converged to about 5%, except beside narrow peaks and in dips. Those at the Fermi level are averaged over about 0.1 eV, so beside a steep edge they take in its tail.", "The rest of the states lies in shells that aren't named, such as most elements' outer s, or in no orbital, as between the atoms. Most metals' empty p shells aren't projected on, so their neighbours' counts and shares take in part of that weight.", "The empty d shell of Sr is projected on for the shares, and not for the counts.", "The d shell of Sr is wide enough to take in part of the neighbours' states, so its weight at the Fermi level can be too high.", "These states are calculated without spin–orbit coupling, which would split Ir 5d and Sn 5p."], "structure": {"origin_choice": 2, "cell": {"a": 4.441, "c": 10.622}, "sites": [["Sr", "2c", 0.25, 0.25, 0.226], ["Ir", "2a", 0.75, 0.25, 0], ["Pd", "2c", 0.25, 0.25, 0.6472], ["Ga", "2c", 0.25, 0.25, 0.8909], ["Sn", "2b", 0.75, 0.25, 0.5]], "relaxed_in": "r²SCAN", "starting_structure": "a calculated one from the Open Quantum Materials Database"}, "values": {"filled_shells": {"Ir 5d": {"electrons_per_atom": 8.2, "centre_eV": -2.3, "lower_mark_eV": -4.3, "upper_mark_eV": -1.0}, "Pd 4d": {"electrons_per_atom": 9.4, "centre_eV": -3.32, "lower_mark_eV": -4.5, "upper_mark_eV": -2.0}, "Ga 4s": {"electrons_per_atom": 1.3, "centre_eV": -6.8, "lower_mark_eV": -8.3, "upper_mark_eV": -2.4}, "Ga 4p": {"electrons_per_atom": 2.3, "centre_eV": -2.91, "lower_mark_eV": -5.0, "upper_mark_eV": -0.6}, "Sn 5s": {"electrons_per_atom": 1.5, "centre_eV": -7.53, "lower_mark_eV": -10.1, "upper_mark_eV": -1.7}, "Sn 5p": {"electrons_per_atom": 2.8, "centre_eV": -3.2, "lower_mark_eV": -7.1, "upper_mark_eV": -0.5}}, "states_at_the_fermi_level_per_eV_per_atom": 0.45, "mean_states_per_eV_per_atom_in_ranges_from_the_fermi_level": {"−1.5 to 0 eV": 0.6, "−0.3 to 0 eV": 0.42, "0 to 0.3 eV": 0.41, "0 to 1.5 eV": 0.37}, "shares_at_the_fermi_level_percent": {"Sn 5p": 26, "Ga 4p": 16, "Ir 5d": 16, "Sr 4d": 15, "Pd 4d": 13, "Ga 4s": 3, "Sn 5s": 3, "the rest": 8}, "states_at_the_fermi_level_per_eV_per_atom_of_its_element": {"Sr 4d": 0.35, "Ir 5d": 0.36, "Pd 4d": 0.29, "Ga 4s": 0.066, "Ga 4p": 0.37, "Sn 5s": 0.065, "Sn 5p": 0.58}}, "ground_state": {"method": "r²SCAN", "program": "our DFT code", "energy_above_hull_meV_per_atom": 56, "magnetic_order": "none"}, "notes_on_the_results": {"notes": ["Within 1.5 eV of the Fermi level the density of states, per eV and atom and averaged over about 0.1 eV, is highest (0.95) at the lower end of that range. Within 1.5 eV of the Fermi level it is lowest (0.28) at +0.55 eV."]}, "run_times": {"this_property": ["Our DFT code, r²SCAN single point with density of states, 2 runs (10 atoms, 256 k-points, 1,575-point k-mesh for the density of states): 12 to 27 s each on 16 vCPUs.", "Of these, the runs added for the analysis of the shells (methods run: r²SCAN) used 7.2 vCPU-minutes.", "Of these, the runs added for the analysis of the Fermi level (methods run: r²SCAN) used 3.2 vCPU-minutes.", "A calculation may also rest on runs that weren't added for it."]}}